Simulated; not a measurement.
{"film": "RhAl", "face": "RhAl(110)", "precursor": "Rh(acac)3", "co_reactants": ["AlH(CH3)2"], "abbreviations": {"Hacac": "acetylacetone (enol), C5H8O2", "acac": "acetylacetonate, C5H7O2"}, "about": "A calculated cycle of thermal atomic layer deposition (ALD), in growth on one face of the film itself, so it says nothing of nucleation on another material. Its values are calculated, and use a measurement only where they say so. The precursor and the process may never have been tried, and volatility wasn't calculated. * marks an adsorbed species, (g) a gas and (s) a solid. Formulas show which atoms are joined, and no multiple bonds.", "caveat": "In rev-vdW-DF2's tests of this slab with Cl, CO and an adatom, a finer k-mesh than the energies' moved an energy of adsorption by up to 0.04 eV (2.3%), a wider cell (where the site was the same) by 0.009 eV (0.5%), and more held layers by 0.06 eV (3.7%), where the percentages are of those energies' mean size.", "series": ["Thermal ALD on RhAl(110) with AlH(CH3)2, in which the metal's precursor changes", "Thermal ALD on RhAl(110) from Rh(acac)3, in which the co-reactant changes", "Thermal ALD from Rh(acac)3 and AlH(CH3)2, in which the film or its face changes"], "conditions": "Rh(acac)3 at 10 Pa for 2 s, then AlH(CH3)2 at 100 Pa for 10 s, each followed by 5 s in vacuum. Single AlH(CH3)2 units are in equilibrium with larger molecules, which are taken to land as such units with no barrier.", "method": {"slab": "The slab was cut from the crystal at rev-vdW-DF2's lattice (a = 2.990 Å), and is 6.4 Å thick, with its lowest 50% of atoms held and Al and Rh outermost. In rev-vdW-DF2 it had the lowest surface energy of 8 endings of 5 low-index faces that aren't polar, each in its smallest cell, at chemical potentials midway between those of the film's equilibria with its two neighbouring solids.", "dft": "Plane-wave PAW DFT in our DFT code. Each adsorbed fragment and each step was calculated alone on a slab about 11 to 14 Å wide. Learned potentials proposed poses and paths, and rev-vdW-DF2 gave the structures and the adsorbates' harmonic vibrations. r²SCAN+rVV10, optB88-vdW and RPBE are single points on those. optB88-vdW is close kin to rev-vdW-DF2, so their agreement shows little. RPBE has no dispersion, and can leave a molecule unbound on those structures, which acts as a false barrier to its landing, so its kinetics means little for bulky precursors.", "network": "The steps were listed by rule: the loss of each ligand, the scissions of small fragments, chosen transfers of H and of ligands, and the ways to volatile products. A step outside that list may be faster. A metal complex or silane that any of our cycles doses is taken only in the pose in which it lands, even where a step makes it on the face. Some have a form that is lower by 0.2 to about 2 eV, so such a step can be far too slow. A larger ligand breaks down only by the one or two routes that a rough search with the learned potential PET-MAD found easiest, and takes H in one order. That choice matters: for one Ru precursor, adding other cycles' carbon fragments cut the growth 7 to 600 times, and the precursor's own deposition thousands of times. The co-reactant by itself runs on all this cycle's steps, which depend on the precursor's ligands, so its own deposit, and whether growth counts as self-limited, can differ greatly between cycles on one face.", "rates": "Harmonic transition-state theory, on the adsorbates' own modes less a saddle's lowest, with those under 50 cm⁻¹ raised to that, and ideal gases with their full entropy. There's no tunnelling, and equivalent paths count once. Diffusion and a molecule's landing in its adsorbed state are assumed to have no barrier. An atom joins or leaves a solid, with no barrier, as a bare adatom. On a flat face a lone one usually lies well above the solid, so the last ligand may leave more easily at a real step or island. A metal atom can also do so with one of the face's O, as at a kink, and in a further run with one halogen. Either can give etching, which may or may not be real. Where DFT's layers of a compound film's own elements, or of Al or Zn, gather into islands, atoms also pass straight between those and the solids, which can speed etching as well as growth, though a step's values are a lone adatom's. Other atoms first have to leave theirs.", "simulation": "Our own mean-field rate equations, with 15 sites a nm² and nothing fitted to measurements, ran from the clean face for up to 100 cycles. Residues can go on building up for thousands, so even a growth that isn't marked as still changing may later fall, or stop. By-products never return, one with a metal, Si or B but no C or H leaves no faster than its vapour pressure in that functional allows (where it isn't also a reactant, and the calculated solids and 100 Pa of O2 can make it up; RPBE's is often many powers of ten above the others', and can give false etching), and the face keeps its structure. In a cycle, residues stay on top and block the face, and a solid that their chemical potentials favour is only noted. The precursor was also run by itself, on the steps that all its cycles on this face share, and once more with its metal's carbides, nitrides, oxides and phosphides free to grow and one atomic layer of the film within reach. Any carbon of its own can also become graphite, with no barrier, in a third such run, and in no other. In those three its own O, and its N except on a nitride, are crowded as its other fragments are. No other solid has a surface of its own, so the model can miss the growth of an oxide that ends a real window. The cycles ended sooner only where they repeated exactly, or were very slow to integrate. Any others are marked as still changing if their deposit varied by over 5% plus 0.005 atoms a nm² in the last 30, unless they swing. A swing's mean can depend on the time steps. The metal and each calculated compound of the film's two elements can grow, with no barrier to nucleation or to mixing, though a bare metal atom reaches a compound only through its pure solid, and one atomic layer of the earlier film can react in each cycle, or in the whole of a reactant's run by itself. Many windows rest on that depth. Bare foreign adatoms that are under 1e-20 a site name no solid, unless the face also holds islands of them, or bare carbon chains.", "crowding": "A fragment's binding weakens as in DFT's layers of it, or of one with the same two or more atoms other than H, and steeply beyond the densest, which a small cell can make too sharp for a large ligand. Any other, and NH3, is raised by the layer's spreading pressure times its van der Waals footprint, and if it's volatile by at most its binding. Any attraction in DFT's layers is left out, unless single atoms gather into islands. A gas with a calculated vapour pressure counts as volatile above 1e-4 Pa, a sharp switch that can itself start or stop the growth. Only this cycle's own layers lend their curves, so another cycle on this face may crowd the same fragment differently. A molecule that may lie on top of the layer takes almost no room, so one that evaporates slowly can pile up past a layer. A metal complex's saddle is raised as its reactants are, and any other by the mean of its two sides. There are no hydrogen bonds between unlike species, so NH3 and H2O are hindered too much. In 5678 of our rev-vdW-DF2 calculations of a fragment or a saddle in a layer of another, made after this rule was chosen, the mean rise was 0.52 eV, and 0.80 eV by this rule, whose mean error was 0.50 eV (77% of the rises' mean size). 40% of those layers were of O, CO, Cl or F, and 75% on pure metals. A full layer can jam, since a step's products need their whole size in it, which can give a false lack of growth. Growth can be very sensitive to those sizes: making one residue 7% smaller cut one cycle's a hundredfold, and giving fragments that differ only in H their own sizes, in place of one, moved some onsets by over 200 K, in several functionals alike. The model also assumes that H crowds only H, that bare metal atoms crowd only each other, that a co-reactant's own O, N, halogen, Si, B, Al or Zn species crowd only each other (but for O beside a halide or oxide precursor), and that all the rest crowd each other. In DFT's layers those groups do crowd each other. The assumption stands in for a real layer's defects and for reactions on top of it, so the groups' amounts can add up to more than a real face holds. One further run has a single group. Where a layer was calculated in two cells, and its lone fragment binds more strongly in the wider one than in the narrower, that gain is left out, as is any smaller repulsion."}, "checks_against_measurements": ["This model missed our pass mark against published processes (70% of each outcome right, and temperatures within 50 K, better than guessing their median and 75% in order). So did an earlier version, whose cases guided its changes. It ran at its own doses, on flat faces, and is fitted to no case, but wasn't built blind to any. Growth counted, self-limited or not, at any temperature that the paper tried, unless one foreign solid stayed favoured. The figures are rev-vdW-DF2's. Its new cases are too few for a pass. Of 6 processes that grew the metal, it grew it in 3, but all of those are just old cases with one more dose. In 6 that grew an oxide or a nitride, it grew no metal, but nothing else either. For 7 precursors, its temperatures of decomposition were a mean 219 K from the published ones (42% of the absolute temperature; +162 K with its sign), or 120 K (23%; +40 K) if their carbon can become graphite, against 85 K for guessing their median. Many of the published ones are only upper bounds, and one is disputed. On the old cases, which are no test of the changes, it grew the metal in 19 of the 24 that did (RPBE in 4, and rev-vdW-DF2 in 2 if every adsorbate crowds every other), and wrongly in 3 of the 11 that didn't. It was off by 78 K (16%; +58 K) in 18 lowest reported temperatures of growth, against 47 K for guessing, and by 267 K (50%; +255 K) in 8 of decomposition, or 126 K (24%; +37 K) with graphite, against 86 K. Temperatures outside 50 to 650 °C count as those ends, and without graphite 9 of the 15 precursors didn't decompose below 650 °C. Most of the processes that grew the metal burn the ligands of Ru, Rh or Ir, and none confirms the model's growth from a chloride, or of a silicide or an aluminide.", "Against the tabulated enthalpies of 26 whole reactions of 12 precursors (halides, carbonyls and RuO₄), for each molecule of precursor, the mean absolute error was 1.57 eV (47% of the mean size) in rev-vdW-DF2, 1.59 (47%) in r²SCAN+rVV10, 1.94 (57%) in optB88-vdW and 1.76 (52%) in RPBE. Every one was too far uphill in every method, so the methods' spread doesn't show this error. VASP repeated three of them in all but RPBE, and was a further 0.05 to 0.36 eV uphill (2% to 13% of the error). In rev-vdW-DF2, 93 differences between them of over 0.3 eV (5.1 on average) were 15% off, and 95% had the right sign. So rev-vdW-DF2 missed our pass mark (0.5 eV and 15%). For 3 that burn two precursors' ligands, the mean absolute error was 5.53 eV (8.9% of the mean size) in rev-vdW-DF2, 4.46 (7.1%) in r²SCAN+rVV10, 5.67 (9.1%) in optB88-vdW and 4.88 (7.8%) in RPBE. So rev-vdW-DF2 missed our pass mark (the same).", "Against 15 barriers of small molecules on Ru, Rh, Ir and NiAl, derived from measurements (three are those of functionals that match molecular beams, one of them RPBE), the mean absolute error was 0.41 eV (46% of the mean size) in rev-vdW-DF2, 0.50 (55%) in r²SCAN+rVV10, 0.35 (39%) in optB88-vdW and 0.16 (18%) in RPBE. On average rev-vdW-DF2 put the 7 from the gas 0.56 eV (77%) too low, the 5 splittings on the surface 0.29 eV (31%) too low and the 3 recombinations 0.28 eV (22%) too high. In rev-vdW-DF2, 29 differences between them of over 0.2 eV (0.87 on average) were 58% off, and 86% had the right sign. So rev-vdW-DF2 missed our pass mark (0.2 eV and 25%, with differences under 50% off and 85% right in sign). RPBE met it. Trends between faces are barely tested. No measured case had a halogen, a precursor or a large ligand, or was on Mo or a silicide.", "Against 9 binding energies of H, O and small molecules on Ru, Rh and Ir, derived from measurements, the mean absolute error was 0.33 eV (29% of the mean size) in rev-vdW-DF2, 0.49 (43%) in r²SCAN+rVV10, 0.33 (29%) in optB88-vdW and 0.29 (25%) in RPBE. In rev-vdW-DF2, all of them were too strong. RPBE's error is mostly that of NH₃ and two alkanes, which it binds too weakly or not at all. In rev-vdW-DF2, 7 differences between them of over 0.2 eV (0.61 on average) were 25% off, and 100% had the right sign. So rev-vdW-DF2 missed our pass mark (0.2 eV and 25%, with differences under 50% off and 85% right in sign). Trends between faces are barely tested. No measured case had a halogen, a precursor or a large ligand, or was on Mo or a compound."], "this_network": {"fragments": 81, "steps": {"with a saddle": 115, "with an estimated top": 3}, "layers": 14}, "how_steps_are_given": "Each functional's list is the reaction energy and the barrier (electronic, in eV), and log10 of the rate constant per second at 200, 300 and 400 °C. All are for the bare face, and count from reactants that lie apart, so crowding changes them. A rate is the constant times each reactant's coverage, and a landing's is for one site at its dose's pressure. The bonds and the prefactor are rev-vdW-DF2's, and the prefactor goes with the electronic barrier at 300 °C. The lists of fastest steps rank only scissions, chosen transfers and desorption, and not additions or most other reverse steps, which may be faster.", "cycle": {"simulation": "rev-vdW-DF2's at 400 °C", "outcome": "the cycles deposit an excess of the co-reactant's metal, with solid C favoured", "route": "A closed route for one unit of film, which doesn't run at any useful rate. It's pieced together from the commonest steps in any of that simulation's cycles, with a preference for taking up a co-reactant and for ordinary by-products.", "net": {"reaction": "Rh(acac)3(g) + 5 AlH(CH3)2(g) → RhAl(s) + 4 AlH2(CH3)(g) + 3 CH2CCHCCH(g) + 3 HCHO(g) + 3 CO(g) + 9 H2(g)", "electronic energy, and free energy at 200, 300 and 400 °C with each gas at 1 bar, in eV": {"rev-vdW-DF2": [21.89, 8.3, 6.03, 3.78], "r²SCAN+rVV10": [24.31, 10.72, 8.46, 6.2], "optB88-vdW": [21.68, 8.1, 5.83, 3.57], "RPBE": [19.54, 5.95, 3.69, 1.43]}, "agreement": "The functionals agree on the sign at 300 °C, where they differ by up to 4.77 eV, or 79% of its mean size.", "by_other_methods": {"about": "Enthalpy at 298 K, partly from measurement. The gases and the solid's free atoms are in each method, in Gaussians, with rev-vdW-DF2's vibrations. The atoms condense by their elements' measured enthalpies of sublimation (CRC Handbook, 2000), and a compound forms from its elements in rev-vdW-DF2. It has no spin–orbit coupling, whose lowering of a heavy atom would put deposition further downhill. No rate or simulation uses it. Against the tabulated enthalpies of 12 reductions of gaseous halides and oxides by H₂, the mean absolute error was 0.46 eV (20% of the mean size) in ωB97M-V, 0.55 (23%) in ωB97M(2) and 0.35 (15%) in CCSD(T). So ωB97M-V missed our pass mark (0.5 eV and 15%). On the 26 reactions by which the slabs' methods were checked, the mean absolute error was 0.72 eV (21% of the mean size) in ωB97M-V, 0.85 (25%) in ωB97M(2) and 0.32 (9.4%) in CCSD(T). On the 3 that burn ligands, the mean absolute error was 1.68 eV (2.7% of the mean size) in ωB97M-V, 1.68 (2.7%) in ωB97M(2) and 0.32 (2.1%) in CCSD(T) (on the 1 that gave a value). No scored case had Rh or Ir.", "enthalpy_at_25_°C_eV": {"ωB97M-V": 18.92, "ωB97M(2)": 19.17}}}, "doses": [{"dose": "Rh(acac)3", "sum": "Rh(acac)3(g) + Al* → RhAl(s) + 3 CCCHCC* + 9 H2(g) + 6 O*", "steps": [{"step": "Rh(acac)3(g) → Rh(acac)3*", "rev-vdW-DF2": [-1.55, 0.0, 3.6, 3.6, 3.5], "r²SCAN+rVV10": [-2.05, 0.0, 3.6, 3.6, 3.5], "optB88-vdW": [-1.6, 0.0, 3.6, 3.6, 3.5], "RPBE": [1.96, 1.96, -26.7, -23.0, -20.4]}, {"step": "Rh(acac)3* → Rh(acac)2* + acac*", "note": "Its top is the highest of several saddles.", "rev-vdW-DF2": [-2.33, 2.8, 4.8, 6.3], "r²SCAN+rVV10": [-2.16, 1.18, 2.0, 4.2, 5.8], "optB88-vdW": [-2.41, 0.96, 4.4, 6.2, 7.4], "RPBE": [-1.94, 0.56, 8.6, 9.7, 10.4], "bonds_at_the_saddle": "Rh–O 2.09 Å", "log10_prefactor": 14.6}, {"step": "Rh(acac)2* → Rh(CH3C(O)CC(CH3)O)(acac)* + H*", "rev-vdW-DF2": [0.03, 0.63, 8.0, 8.9, 9.5], "r²SCAN+rVV10": [-0.04, 0.64, 7.9, 8.8, 9.4], "optB88-vdW": [0.15, 0.77, 6.5, 7.6, 8.4], "RPBE": [-0.37, 2.8, 4.6, 5.8], "bonds_at_the_saddle": "C–H 1.79 Å", "log10_prefactor": 14.4}, {"step": "Rh(CH3C(O)CC(CH3)O)(acac)* → Rh(acac)* + CH3C(O)CC(CH3)O*", "rev-vdW-DF2": [-0.26, 0.54, 7.8, 8.8, 9.5], "r²SCAN+rVV10": [-0.27, 0.51, 8.1, 9.1, 9.8], "optB88-vdW": [0.55, 7.7, 8.8, 9.5], "RPBE": [0.06, 0.65, 6.6, 7.9, 8.7], "bonds_at_the_saddle": "Rh–C 2.87 Å", "log10_prefactor": 13.6}, {"step": "Rh(acac)* → Rh(CH3C(O)CC(CH3)O)* + H*", "rev-vdW-DF2": [0.01, 0.67, 7.3, 8.3, 9.0], "r²SCAN+rVV10": [0.05, 0.75, 6.5, 7.6, 8.4], "optB88-vdW": [0.12, 0.8, 6.0, 7.2, 8.1], "RPBE": [-0.03, 0.62, 7.8, 8.7, 9.4], "bonds_at_the_saddle": "C–H 1.61 Å", "log10_prefactor": 14.2}, {"step": "Rh(CH3C(O)CC(CH3)O)* → Rh* + CH3C(O)CC(CH3)O*", "rev-vdW-DF2": [0.08, 0.19, 10.5, 11.0, 11.3], "r²SCAN+rVV10": [0.07, 0.21, 10.3, 10.8, 11.1], "optB88-vdW": [0.04, 0.09, 11.6, 11.9, 12.1], "RPBE": [-0.11, 0.05, 12.0, 12.2, 12.4], "bonds_at_the_saddle": "Rh–C 2.74 Å", "log10_prefactor": 12.7}, {"step": "acac* → CH3C(O)CC(CH3)O* + H*", "rev-vdW-DF2": [-0.16, 0.47, 10.0, 10.7, 11.2], "r²SCAN+rVV10": [-0.21, 0.5, 9.7, 10.4, 11.0], "optB88-vdW": [-0.14, 0.45, 10.2, 10.9, 11.4], "RPBE": [-0.39, 0.05, 13.0, 13.1, 13.1], "bonds_at_the_saddle": "C–H 1.57 Å", "log10_prefactor": 14.9}, {"step": "CH3C(O)CC(CH3)O* → CH3CCC(CH3)O* + O*", "times": "3", "rev-vdW-DF2": [-0.23, 0.72, 5.1, 6.3, 7.2], "r²SCAN+rVV10": [0.76, 4.7, 6.1, 7.0], "optB88-vdW": [-0.29, 0.68, 5.6, 6.8, 7.6], "RPBE": [-0.08, 1.01, 2.0, 3.8, 5.1], "bonds_at_the_saddle": "C–O 1.73 Å", "log10_prefactor": 12.7}, {"step": "CH3CCC(CH3)O* → CH3CCCCH3* + O*", "times": "3", "rev-vdW-DF2": [0.17, 1.02, 2.2, 4.0, 5.3], "r²SCAN+rVV10": [0.12, 1.05, 1.9, 3.8, 5.1], "optB88-vdW": [0.08, 0.99, 2.5, 4.3, 5.5], "RPBE": [0.4, 1.26, -0.4, 1.9, 3.5], "bonds_at_the_saddle": "C–O 1.97 Å", "log10_prefactor": 13.0}, {"step": "CH3CCCCH3* → CH3CCCCH2* + H*", "times": "3", "rev-vdW-DF2": [-0.05, 0.73, 6.1, 7.3, 8.1], "r²SCAN+rVV10": [-0.15, 0.72, 6.2, 7.3, 8.1], "optB88-vdW": [0.05, 0.82, 5.1, 6.4, 7.4], "RPBE": [-0.06, 0.9, 4.2, 5.7, 6.7], "bonds_at_the_saddle": "C–H 1.62 Å", "log10_prefactor": 13.6}, {"step": "CH3CCCCH2* → CH3CC* + CH2C*", "times": "3", "rev-vdW-DF2": [0.27, 1.35, -0.5, 2.0, 3.7], "r²SCAN+rVV10": [0.26, 1.41, -1.1, 1.5, 3.3], "optB88-vdW": [1.31, 0.0, 2.4, 4.0], "RPBE": [0.48, 1.46, -1.6, 1.1, 2.9], "bonds_at_the_saddle": "C–C 1.91 Å", "log10_prefactor": 13.9}, {"step": "CH3CC* → CH2CC* + H*", "times": "3", "rev-vdW-DF2": [0.47, 1.2, 1.8, 3.7, 5.1], "r²SCAN+rVV10": [0.4, 1.27, 1.1, 3.1, 4.6], "optB88-vdW": [0.57, 1.27, 1.1, 3.1, 4.6], "RPBE": [0.62, 1.29, 0.9, 3.0, 4.5], "bonds_at_the_saddle": "C–H 1.75 Å", "log10_prefactor": 14.3}, {"step": "CH2CC* → CHCC* + H*", "times": "3", "rev-vdW-DF2": [0.36, 1.1, 2.5, 4.3, 5.6], "r²SCAN+rVV10": [0.34, 1.14, 2.1, 4.0, 5.4], "optB88-vdW": [0.37, 1.13, 2.2, 4.1, 5.4], "RPBE": [0.51, 1.24, 1.1, 3.1, 4.6], "bonds_at_the_saddle": "C–H 1.72 Å", "log10_prefactor": 14.0}, {"step": "CH2C* → CHC* + H*", "times": "3", "rev-vdW-DF2": [-0.06, 0.96, 4.4, 6.0, 7.1], "r²SCAN+rVV10": [-0.22, 0.86, 5.6, 7.0, 7.9], "optB88-vdW": [0.02, 1.05, 3.5, 5.2, 6.4], "RPBE": [0.03, 1.05, 3.5, 5.2, 6.5], "bonds_at_the_saddle": "C–H 1.51 Å", "log10_prefactor": 14.5}, {"step": "CHC* → C2* + H*", "times": "3", "rev-vdW-DF2": [0.17, 1.2, 1.5, 3.6, 5.1], "r²SCAN+rVV10": [0.06, 1.19, 1.7, 3.7, 5.1], "optB88-vdW": [0.21, 1.26, 0.9, 3.1, 4.6], "RPBE": [1.27, 0.8, 3.0, 4.6], "bonds_at_the_saddle": "C–H 1.57 Å", "log10_prefactor": 14.2}, {"step": "CHCC* + C2* → CCCHCC*", "times": "3", "rev-vdW-DF2": [-0.77, 1.09, 1.4, 3.4, 4.8], "r²SCAN+rVV10": [-0.61, 1.24, -0.2, 2.1, 3.7], "optB88-vdW": [-0.74, 1.13, 1.0, 3.1, 4.5], "RPBE": [-0.91, 1.1, 1.2, 3.3, 4.7], "bonds_at_the_saddle": "C–C 2.00 Å", "log10_prefactor": 13.0}, {"step": "2 H* → H2*", "times": "9", "rev-vdW-DF2": [0.47, 0.48, 7.8, 8.9, 9.7], "r²SCAN+rVV10": [0.49, 0.49, 7.6, 8.8, 9.6], "optB88-vdW": [0.45, 0.48, 8.0, 9.1, 9.9], "RPBE": [0.43, 0.45, 8.3, 9.3, 10.0], "bonds_at_the_saddle": "H–H 1.18 Å", "log10_prefactor": 13.2}, {"step": "H2* → H2(g)", "times": "9", "rev-vdW-DF2": [0.52, 0.52, 9.4, 10.3, 10.9], "r²SCAN+rVV10": [0.71, 0.71, 7.3, 8.5, 9.4], "optB88-vdW": [0.41, 0.41, 10.5, 11.2, 11.6], "RPBE": [0.3, 0.3, 11.7, 12.1, 12.5], "log10_prefactor": 14.8}, {"step": "Rh* → Rh(s)", "reaction_energy_eV": {"rev-vdW-DF2": -1.04, "r²SCAN+rVV10": -1.07, "optB88-vdW": -0.93, "RPBE": -0.76}}, {"step": "Rh(s) + Al* → RhAl(s)", "reaction_energy_eV": {"rev-vdW-DF2": -1.54, "r²SCAN+rVV10": -1.76, "optB88-vdW": -1.51, "RPBE": -1.76}}]}, {"dose": "AlH(CH3)2", "sum": "5 AlH(CH3)2(g) + 3 CCCHCC* + 6 O* → 4 AlH2(CH3)(g) + Al* + 3 CH2CCHCCH(g) + 3 HCHO(g) + 3 CO(g)", "steps": [{"step": "AlH(CH3)2(g) → AlH(CH3)2*", "times": "5", "rev-vdW-DF2": [-2.43, 0.0, 3.7, 4.8, 4.9], "r²SCAN+rVV10": [-2.72, 0.0, 2.7, 4.1, 4.8], "optB88-vdW": [-2.36, 0.0, 3.6, 4.7, 4.9], "RPBE": [-1.69, 0.0, 4.6, 5.0, 4.9]}, {"step": "AlH(CH3)2* → Al(CH3)2* + H*", "times": "5", "rev-vdW-DF2": [0.02, 0.05, 12.3, 12.4, 12.4], "r²SCAN+rVV10": [-0.07, 0.05, 13.0, 13.1, 13.1], "optB88-vdW": [0.12, 0.12, 11.2, 11.4, 11.6], "RPBE": [0.13, 0.13, 11.1, 11.4, 11.6], "bonds_at_the_saddle": "Al–H 2.67 Å", "log10_prefactor": 12.8}, {"step": "Al(CH3)2* → Al(CH3)* + CH3*", "times": "5", "rev-vdW-DF2": [-0.3, 10.3, 10.7, 11.0], "r²SCAN+rVV10": [-0.35, 0.29, 9.8, 10.3, 10.7], "optB88-vdW": [0.2, 10.8, 11.2, 11.4], "RPBE": [10.3, 10.7, 11.0], "bonds_at_the_saddle": "Al–C 2.70 Å", "log10_prefactor": 12.9}, {"step": "Al(CH3)* → Al* + CH3*", "rev-vdW-DF2": [0.88, 1.46, -3.0, -0.4, 1.5], "r²SCAN+rVV10": [0.9, 1.58, -4.3, -1.4, 0.6], "optB88-vdW": [0.97, 1.47, -3.1, -0.4, 1.4], "RPBE": [1.29, 1.79, -6.5, -3.2, -0.9], "bonds_at_the_saddle": "Al–C 2.71 Å", "log10_prefactor": 12.5}, {"step": "CH3* → CH2* + H*", "times": "6", "rev-vdW-DF2": [0.26, 0.64, 7.1, 8.1, 8.9], "r²SCAN+rVV10": [0.29, 0.7, 6.5, 7.6, 8.4], "optB88-vdW": [0.32, 0.71, 6.4, 7.5, 8.4], "RPBE": [0.34, 0.7, 6.5, 7.7, 8.5], "bonds_at_the_saddle": "C–H 1.73 Å", "log10_prefactor": 13.8}, {"step": "CH2* → CH* + H*", "times": "3", "rev-vdW-DF2": [-0.01, 0.64, 7.3, 8.3, 9.0], "r²SCAN+rVV10": [-0.1, 0.7, 6.7, 7.8, 8.6], "optB88-vdW": [-0.03, 0.65, 7.2, 8.2, 9.0], "RPBE": [0.1, 0.74, 6.2, 7.5, 8.3], "bonds_at_the_saddle": "C–H 1.68 Å", "log10_prefactor": 13.9}, {"step": "CH2* + O* → HCHO*", "times": "3", "rev-vdW-DF2": [0.38, 0.89, 3.0, 4.7, 5.9], "r²SCAN+rVV10": [0.46, 0.96, 2.3, 4.2, 5.5], "optB88-vdW": [0.41, 0.87, 3.3, 4.9, 6.1], "RPBE": [0.31, 0.89, 3.0, 4.7, 5.9], "bonds_at_the_saddle": "C–O 2.06 Å", "log10_prefactor": 12.6}, {"step": "HCHO* → HCHO(g)", "times": "3", "rev-vdW-DF2": [1.23, 1.23, 5.0, 7.1, 8.6], "r²SCAN+rVV10": [1.41, 1.41, 3.1, 5.6, 7.3], "optB88-vdW": [1.24, 1.24, 5.0, 7.1, 8.5], "RPBE": [0.47, 0.47, 13.0, 13.1, 13.1], "log10_prefactor": 18.0}, {"step": "CH* + O* → HCO*", "times": "3", "rev-vdW-DF2": [0.17, 1.24, -0.3, 2.0, 3.6], "r²SCAN+rVV10": [0.28, 1.42, -2.3, 0.4, 2.2], "optB88-vdW": [0.29, 1.37, -1.7, 0.8, 2.6], "RPBE": [-0.11, 1.2, 0.1, 2.4, 3.9], "bonds_at_the_saddle": "C–O 1.81 Å", "log10_prefactor": 12.9}, {"step": "HCO* → CO* + H*", "times": "3", "rev-vdW-DF2": [-1.0, 0.66, 7.3, 8.3, 9.0], "r²SCAN+rVV10": [-1.11, 0.68, 7.1, 8.1, 8.9], "optB88-vdW": [-0.91, 0.76, 6.2, 7.4, 8.3], "RPBE": [-1.11, 0.7, 6.8, 7.9, 8.7], "bonds_at_the_saddle": "C–H 1.33 Å", "log10_prefactor": 14.1}, {"step": "CCCHCC* + H* → CHCCHCC*", "times": "3", "rev-vdW-DF2": [-0.28, 0.75, 5.0, 6.4, 7.4], "r²SCAN+rVV10": [-0.28, 0.8, 4.5, 6.0, 7.1], "optB88-vdW": [0.77, 4.8, 6.3, 7.3], "RPBE": [-0.32, 0.74, 5.1, 6.5, 7.5], "bonds_at_the_saddle": "C–H 1.58 Å", "log10_prefactor": 13.0}, {"step": "CHCCHCC* + H* → CH2CCHCC*", "times": "3", "rev-vdW-DF2": [0.06, 0.66, 5.9, 7.1, 8.0], "r²SCAN+rVV10": [0.23, 0.71, 5.3, 6.7, 7.6], "optB88-vdW": [-0.11, 0.66, 5.8, 7.1, 8.0], "RPBE": [0.02, 0.64, 6.0, 7.3, 8.2], "bonds_at_the_saddle": "C–H 1.63 Å", "log10_prefactor": 12.9}, {"step": "CH2CCHCC* + H* → CH2CCHCCH*", "times": "3", "rev-vdW-DF2": [-0.51, 0.66, 6.0, 7.2, 8.1], "r²SCAN+rVV10": [-0.54, 0.7, 5.5, 6.9, 7.8], "optB88-vdW": [-0.49, 0.66, 6.0, 7.2, 8.1], "RPBE": [-0.56, 0.65, 6.1, 7.3, 8.2], "bonds_at_the_saddle": "C–H 1.61 Å", "log10_prefactor": 13.1}, {"step": "CH2CCHCCH* → CH2CCHCCH(g)", "times": "3", "rev-vdW-DF2": [3.31, 3.31, -14.7, -8.6, -4.4], "r²SCAN+rVV10": [3.69, 3.69, -18.7, -11.9, -7.2], "optB88-vdW": [3.11, 3.11, -12.5, -6.8, -2.9], "RPBE": [1.88, 1.88, 0.5, 3.9, 6.3], "log10_prefactor": 20.5}, {"step": "Al(CH3)* + H* → AlH(CH3)*", "times": "4", "rev-vdW-DF2": [0.08, 0.11, 11.9, 12.2, 12.4], "r²SCAN+rVV10": [0.06, 0.1, 12.2, 12.4, 12.6], "optB88-vdW": [0.07, 0.1, 12.1, 12.4, 12.6], "RPBE": [0.06, 0.09, 12.2, 12.4, 12.6], "bonds_at_the_saddle": "Al–H 2.54 Å", "log10_prefactor": 13.2}, {"step": "AlH(CH3)* + H* → AlH2(CH3)*", "times": "4", "rev-vdW-DF2": [0.13, 0.15, 12.0, 12.3, 12.5], "r²SCAN+rVV10": [0.11, 0.14, 12.2, 12.4, 12.6], "optB88-vdW": [0.12, 0.15, 12.0, 12.3, 12.5], "RPBE": [0.11, 0.13, 12.2, 12.4, 12.6], "bonds_at_the_saddle": "Al–H 2.45 Å", "log10_prefactor": 13.6}, {"step": "AlH2(CH3)* → AlH2(CH3)(g)", "times": "4", "rev-vdW-DF2": [3.31, 3.31, -18.5, -12.5, -8.4], "r²SCAN+rVV10": [3.79, 3.79, -23.6, -16.7, -11.9], "optB88-vdW": [3.12, 3.12, -16.4, -10.8, -6.9], "RPBE": [2.75, 2.75, -12.5, -7.6, -4.1], "log10_prefactor": 16.6}, {"step": "CO* → CO(g)", "times": "3", "rev-vdW-DF2": [1.88, 1.88, -3.6, -0.3, 2.0], "r²SCAN+rVV10": [2.06, 2.06, -5.5, -1.9, 0.7], "optB88-vdW": [1.81, 1.81, -2.9, 0.3, 2.5], "RPBE": [1.52, 1.52, 0.2, 2.9, 4.7], "log10_prefactor": 16.3}]}]}, "competing_reactions": {"fastest_steps_of_each_reactant_and_ligand": {"Rh(acac)3*": [{"step": "Rh(acac)3* → Rh(acac)3(g)", "rev-vdW-DF2": [1.55, 1.55, 5.8, 8.8, 10.8], "r²SCAN+rVV10": [2.05, 2.05, 0.5, 4.4, 7.1], "optB88-vdW": [1.6, 1.6, 5.3, 8.3, 10.4], "RPBE": [-1.96, 0.0, 13.0, 13.1, 13.1], "log10_prefactor": 22.4}, {"step": "Rh(acac)3* + H* → Rh(acac)2* + Hacac*", "note": "Its top is the highest of several saddles.", "rev-vdW-DF2": [-1.74, 1.06, 2.9, 4.9, 6.3], "r²SCAN+rVV10": [-1.48, 1.1, 2.6, 4.6, 6.1], "optB88-vdW": [-1.82, 0.95, 4.1, 5.9, 7.1], "RPBE": [-1.32, 0.77, 6.0, 7.5, 8.5], "bonds_at_the_saddle": "Rh–O 2.33 Å, O–H 2.55 Å", "log10_prefactor": 14.3}, {"step": "Rh(acac)3* → Rh(acac)2* + acac*", "values": "as above"}], "AlH(CH3)2*": [{"step": "AlH(CH3)2* → Al(CH3)2* + H*", "values": "as above"}, {"step": "AlH(CH3)2* → AlH(CH3)* + CH3*", "note": "Its top isn't a converged saddle, but is held where a learned potential's was.", "rev-vdW-DF2": [-0.19, 9.4, 9.8, 10.1], "r²SCAN+rVV10": [-0.35, 0.14, 10.4, 10.7, 10.9], "optB88-vdW": [-0.06, 0.29, 8.9, 9.4, 9.8], "RPBE": [-0.05, 0.38, 7.9, 8.6, 9.1], "log10_prefactor": 11.9}, {"step": "AlH(CH3)2* → AlH(CH3)2(g)", "rev-vdW-DF2": [2.43, 2.43, -8.3, -4.0, -1.0], "r²SCAN+rVV10": [2.72, 2.72, -11.4, -6.5, -3.1], "optB88-vdW": [2.36, 2.36, -7.6, -3.4, -0.5], "RPBE": [1.69, 1.69, -0.5, 2.5, 4.6], "log10_prefactor": 17.4}], "acac*": [{"step": "acac* → CH3C(O)CC(CH3)O* + H*", "values": "as above"}, {"step": "acac* → CH3CCHC(CH3)O* + O*", "rev-vdW-DF2": [-0.1, 0.39, 9.0, 9.7, 10.1], "r²SCAN+rVV10": [-0.17, 0.42, 8.7, 9.4, 9.9], "optB88-vdW": [-0.17, 0.31, 9.9, 10.4, 10.7], "RPBE": [-0.15, 0.47, 8.2, 9.0, 9.5], "bonds_at_the_saddle": "C–O 1.95 Å", "log10_prefactor": 13.1}, {"step": "acac* → CH3C(CH)O* + CH3CO*", "rev-vdW-DF2": [0.08, 0.65, 6.8, 8.0, 8.8], "r²SCAN+rVV10": [-0.03, 0.63, 7.0, 8.2, 9.0], "optB88-vdW": [0.06, 0.62, 7.2, 8.3, 9.0], "RPBE": [-0.17, 0.47, 8.7, 9.5, 10.1], "bonds_at_the_saddle": "C–C 2.08 Å", "log10_prefactor": 13.7}], "CH3*": [{"step": "CH3* → CH2* + H*", "values": "as above"}, {"step": "CH3* → CH3(g)", "rev-vdW-DF2": [1.93, 1.93, -3.2, 0.2, 2.5], "r²SCAN+rVV10": [1.9, 1.9, -2.9, 0.4, 2.7], "optB88-vdW": [1.83, 1.83, -2.2, 1.0, 3.3], "RPBE": [1.36, 1.36, 2.9, 5.2, 6.8], "log10_prefactor": 17.1}]}, "the_precursor_alone": {"about": "One dose and purge of the precursor on the clean face at 400 °C, in rev-vdW-DF2's simulation.", "gases_given_off_less_taken_up_per_nm2": {"H2(g)": 2.7, "Rh(acac)3(g)": -0.28, "CO(g)": 0.0086}, "left_on_each_nm2": {"O*": 1.7, "C2*": 0.98, "CCCHCC*": 0.44, "Rh*": 0.19}, "one_of_its_routes": "Rh(acac)3(g) → Rh* + 3 CCCHCC* + 9 H2(g) + 6 O*", "steps": [{"step": "Rh(acac)3(g) → Rh(acac)3*", "values": "as above"}, {"step": "Rh(acac)3* → Rh(acac)2* + acac*", "values": "as above"}, {"step": "Rh(acac)2* → Rh(CH3C(O)CC(CH3)O)(acac)* + H*", "values": "as above"}, {"step": "Rh(CH3C(O)CC(CH3)O)(acac)* → Rh(acac)* + CH3C(O)CC(CH3)O*", "values": "as above"}, {"step": "Rh(acac)* → Rh(CH3C(O)CC(CH3)O)* + H*", "values": "as above"}, {"step": "Rh(CH3C(O)CC(CH3)O)* → Rh* + CH3C(O)CC(CH3)O*", "values": "as above"}, {"step": "acac* → CH3C(O)CC(CH3)O* + H*", "values": "as above"}, {"step": "CH3C(O)CC(CH3)O* → CH3CCC(CH3)O* + O*", "times": "3", "values": "as above"}, {"step": "CH3CCC(CH3)O* → CH3CCCCH3* + O*", "times": "3", "values": "as above"}, {"step": "CH3CCCCH3* → CH3CCCCH2* + H*", "times": "3", "values": "as above"}, {"step": "CH3CCCCH2* → CH3CC* + CH2C*", "times": "3", "values": "as above"}, {"step": "CH3CC* → CH2CC* + H*", "times": "3", "values": "as above"}, {"step": "CH2CC* → CHCC* + H*", "times": "3", "values": "as above"}, {"step": "CH2C* → CHC* + H*", "times": "3", "values": "as above"}, {"step": "CHC* → C2* + H*", "times": "3", "values": "as above"}, {"step": "CHCC* + C2* → CCCHCC*", "times": "3", "values": "as above"}, {"step": "2 H* → H2*", "times": "9", "values": "as above"}, {"step": "H2* → H2(g)", "times": "9", "values": "as above"}]}, "by_thermodynamics": {"about": "Each reactant's most favourable overall reaction by itself or with the film, whatever its rate, among the calculated solids and this network's gases, by rev-vdW-DF2's free energy at 300 °C.", "Rh(acac)3": {"reaction": "4 RhAl(s) + Rh(acac)3(g) → 2 Al2O3(s) + 5 Rh(s) + 39/4 C(s) + 21/4 CH4(g)", "electronic energy, and free energy at 200, 300 and 400 °C with each gas at 1 bar, in eV": {"rev-vdW-DF2": [-16.1, -18.18, -18.53, -18.85], "r²SCAN+rVV10": [-16.88, -18.96, -19.31, -19.63], "optB88-vdW": [-17.18, -19.26, -19.6, -19.93], "RPBE": [-12.14, -14.22, -14.56, -14.89]}, "agreement": "The functionals agree on the sign at 300 °C, where they differ by up to 5.04 eV, or 28% of its mean size."}, "AlH(CH3)2": {"reaction": "4/9 RhAl(s) + AlH(CH3)2(g) → 2/9 Rh2Al5(s) + 1/12 Al4C3(s) + 7/4 CH4(g)", "electronic energy, and free energy at 200, 300 and 400 °C with each gas at 1 bar, in eV": {"rev-vdW-DF2": [-1.83, -1.83, -1.86, -1.87], "r²SCAN+rVV10": [-1.99, -1.99, -2.01, -2.03], "optB88-vdW": [-1.73, -1.73, -1.75, -1.77], "RPBE": [-1.73, -1.73, -1.75, -1.77]}, "agreement": "The functionals agree on the sign at 300 °C, where they differ by up to 0.26 eV, or 14% of its mean size."}}, "decomposition_in_the_gas": {"method": "Single points in Gaussian bases in our DFT code, on PBE0-D3(BJ) structures, for the single steps that a search with the learned potential OrbMol-v2 found likeliest. Saddles have transition-state theory's rates, and bonds that break without one a ceiling, from rejoining at every collision. The rates are for 10 Pa of the vapour in 100 Pa of N2, and are forward ones alone, so less is lost where the products rejoin. Surfaces, chains and routes of several steps aren't counted, and can be far faster. Against 5 measured rates of silanes' and aluminium alkyls' eliminations at high pressure, the rates were off by a mean factor of 18.1 in ωB97M-V, 19.8 in PBE0-D3(BJ) and 86.0 in r²SCAN-D4. As free-energy barriers, in ωB97M-V, 8 differences between them of over 0.2 eV (0.68 on average) were 29% off, and 100% had the right sign. So ωB97M-V missed our pass mark (tenfold, with differences under 50% off and 85% right in sign). No transition metal's rate was checked, nor the slowing at low pressure. These rates aren't in the simulation.", "Rh(acac)3": {"fastest_at_400_°C": "Rh(acac)3 → Rh(acac)2 + acac", "log10 of a ceiling on the calculated channels' forward rate per second at 200, 300 and 400 °C": {"ωB97M-V": [-8.3, -3.0, 0.8], "PBE0-D3(BJ)": [-8.3, -2.9, 0.8], "r²SCAN-D4": [-11.1, -5.8, -1.7], "ωB97M(2)": [-11.8, -5.9, -1.7]}}, "AlH(CH3)2": {"fastest_at_400_°C": "AlH(CH3)2 → AlH(CH3) + CH3", "log10 of a ceiling on the calculated channels' forward rate per second at 200, 300 and 400 °C": {"ωB97M-V": [-20.9, -14.0, -9.5], "PBE0-D3(BJ)": [-19.9, -12.5, -7.8], "r²SCAN-D4": [-18.8, -11.5, -6.9], "ωB97M(2)": [-21.1, -13.9, -9.3], "CCSD(T)": [-20.2, -13.2, -8.7]}, "notes_on_the_results": {"doubts": ["The splitting of Al2H2(CH3)4 or Al3H3(CH3)6 isn't counted as decomposition. In ωB97M-V, under 0.1% of the formula units in 10 Pa are single AlH(CH3)2 at 100 °C, and 99.9% at 400 °C. The total lacks their reactions with each other, and the oligomers' own channels."]}}}}, "simulated_growth": {"about": "Simulated every 25 °C. Growth is the metal's atoms a nm² in the last cycle, and counts from 0.15. It's unlimited, as in chemical vapour deposition, if it's over 30 or if a dose of the precursor by itself still deposits over a quarter as much after 200 to 1,900 s of it, on the shared steps, which lack any traps or routes that this cycle's add. That deposit may then still be changing, by tenfold or more. What one reactant deposits otherwise is named at about that share, and etching is a net loss of the metal. Such rates assume an endless supply of gas. Self-limited growth needn't be saturated, since the cycle may clear the residues that stop a reactant by itself. A window is where growth is self-limited, the metal's share of the deposit is within 9 at.% of the film's, the precursor doesn't go on depositing with its residues, and no foreign solid is named. One is named only if it's favoured at the end of every dose (in unlimited growth, of the precursor's), among the elements and the incomplete set of compounds, nearly all binary, that were calculated. The face also has to hold over one atom a nm² of each of its foreign elements, even if only in whole ligands, so a solid may be favoured within a window too. Of several, the one that gains most for each of its atoms is named, though another may be more stable. All four functionals put every checked deposition from a halide, a carbonyl or RuO4 too far uphill, by about half of its enthalpy's mean size, so a lack of growth, or etching, may be false even where they agree.", "doubt": "The precursor's carbon has no sink in the model's main runs, so any that stays shuts the face, and limits the growth by assumption. A lack of deposition by the precursor alone, or a window's upper end, is therefore no sign that it's stable. In the other limit, if its carbon can also become graphite with no barrier, which may be too easy, the precursor alone still stops up to 650 °C in rev-vdW-DF2. Other residues, or fragments that don't reach bare C, can still shut the face, so that is no sign of stability either.", "rev-vdW-DF2": {"outcomes": {"50 to 200 °C": "no growth of RhAl, with solid C favoured", "225 °C": "no growth of RhAl, with solid C favoured; the co-reactant by itself, from the clean face, goes on depositing its own metal", "250 to 375 °C": "the cycles deposit an excess of the co-reactant's metal, with solid C favoured; the co-reactant by itself, from the clean face, goes on depositing its own metal", "400 to 425 °C": "the cycles deposit an excess of the co-reactant's metal, with solid C favoured", "450 to 650 °C": "no growth of RhAl, with solid C favoured"}, "°C": [100, 150, 200, 250, 300, 350, 400], "Rh in a cycle": [0, 0, 0, 0, 0, 0, 0], "Al in a cycle": [0, 0, 0.16, 2.2, 17, 130, 30], "Rh from the precursor alone, with no sink for its carbon": [0, 0, 0, 0, 0, 0, 0], "Rh from the precursor alone, if its residues can form solids, and its carbon graphite, with no barrier": [0, 0, 0, 0, 0, 0, 0], "atoms from AlH(CH3)2 alone, in one dose after a long exposure of the clean face": [0, 0, 0.083, 1.3, 16, 130, 0.13], "still_changing_in_the_last_cycle": "200, 275 and 375 to 650 °C", "C left in broken ligands by its first dose": [6.0, 6.1, 5.4, 5.1, 4.8, 4.5, 4.2], "at_225_°C_where_the_cycles_give_no_growth": {"left_on_each_nm2": {"Al*": 16, "Al(CH3)*": 7.9, "CCCHCC*": 3.3, "O*": 1.4}}}, "r²SCAN+rVV10": {"outcomes": {"50 to 225 °C": "no growth of RhAl, with solid C favoured", "250 to 275 °C": "no growth of RhAl, with solid C favoured; the co-reactant by itself, from the clean face, goes on depositing its own metal", "300 to 450 °C": "the cycles deposit an excess of the co-reactant's metal, with solid C favoured; the co-reactant by itself, from the clean face, goes on depositing its own metal", "475 to 650 °C": "no growth of RhAl, with solid C favoured"}, "°C": [100, 150, 200, 250, 300, 350, 400], "Rh in a cycle": [0, 0, 0, 0, 0, 0, 0], "Al in a cycle": [0, 0, 0, 0.22, 3.1, 38, 320], "Rh from the precursor alone, with no sink for its carbon": [0, 0, 0, 0, 0, 0, 0], "Rh from the precursor alone, if its residues can form solids, and its carbon graphite, with no barrier": [0, 0, 0, 0, 0, 0, 0], "atoms from AlH(CH3)2 alone, in one dose after a long exposure of the clean face": [0, 0, 0, 0.19, 3.1, 37, 320], "still_changing_in_the_last_cycle": "225 to 250 and 475 to 650 °C", "C left in broken ligands by its first dose": [4.4, 8.4, 8.1, 6.8, 6.1, 5.3, 4.9], "at_275_°C_where_the_cycles_give_no_growth": {"left_on_each_nm2": {"Al*": 16, "Al(CH3)*": 7.9, "CCCHCC*": 3.5, "O*": 0.97}}}, "optB88-vdW": {"outcomes": {"50 to 225 °C": "no growth of RhAl, with solid C favoured", "250 to 425 °C": "the cycles deposit an excess of the co-reactant's metal, with solid C favoured; the co-reactant by itself, from the clean face, goes on depositing its own metal", "450 to 475 °C": "the cycles deposit an excess of the co-reactant's metal, with solid C favoured", "500 to 650 °C": "no growth of RhAl, with solid C favoured"}, "°C": [100, 150, 200, 250, 300, 350, 400], "Rh in a cycle": [0, 0, 0, 0, 0, 0, 0], "Al in a cycle": [0, 0, 0.037, 1.7, 5.1, 39, 31], "Rh from the precursor alone, with no sink for its carbon": [0, 0, 0, 0, 0, 0, 0], "Rh from the precursor alone, if its residues can form solids, and its carbon graphite, with no barrier": [0, 0, 0, 0, 0, 0, 0], "atoms from AlH(CH3)2 alone, in one dose after a long exposure of the clean face": [0, 0, 0.037, 0.4, 4.6, 16, 3.4], "still_changing_in_the_last_cycle": "200, 275 to 300 and 375 to 650 °C", "C left in broken ligands by its first dose": [8.5, 7.8, 6.3, 6.3, 6.0, 5.7, 5.3], "at_225_°C_where_the_cycles_give_no_growth": {"left_on_each_nm2": {"Al*": 16, "Al(CH3)*": 7.9, "CCCHCC*": 3.1, "O*": 2.0}}}, "RPBE": {"outcomes": {"50 to 300 °C": "no growth of RhAl, with solid C favoured", "325 °C": "no growth of RhAl, with solid C favoured; the co-reactant by itself, from the clean face, goes on depositing its own metal", "350 to 450 °C": "the cycles deposit an excess of the co-reactant's metal, with solid C favoured; the co-reactant by itself, from the clean face, goes on depositing its own metal", "475 to 500 °C": "the cycles deposit an excess of the co-reactant's metal, with solid C favoured", "525 to 650 °C": "no growth of RhAl, with solid C favoured"}, "°C": [100, 150, 200, 250, 300, 350, 400], "Rh in a cycle": [0, 0, 0, 0, 0, 0, 0], "Al in a cycle": [0, 0, 0, 0, 0.035, 1.0, 7.2], "Rh from the precursor alone, with no sink for its carbon": [0, 0, 0, 0, 0, 0, 0], "Rh from the precursor alone, if its residues can form solids, and its carbon graphite, with no barrier": [0, 0, 0, 0, 0, 0, 0], "atoms from AlH(CH3)2 alone, in one dose after a long exposure of the clean face": [0, 0, 0, 0, 0.071, 0.81, 7.1], "still_changing_in_the_last_cycle": "300 to 325 and 450 to 650 °C", "C left in broken ligands by its first dose": [0, 0, 0, 0, 0, 0, 0], "at_325_°C_where_the_cycles_give_no_growth": {"left_on_each_nm2": {"Al*": 16, "Al(CH3)*": 6.6, "CCCHCC*": 2.3, "C2*": 0.075}}}, "rev-vdW-DF2, if every adsorbate crowds every other": {"50 to 75 °C": "no growth of RhAl", "100 to 225 °C": "no growth of RhAl, with solid Al2O3 favoured", "250 °C": "no growth of RhAl", "275 °C": "no growth of RhAl; the co-reactant by itself, from the clean face, goes on depositing its own metal", "300 to 475 °C": "the cycles deposit an excess of the co-reactant's metal, with solid C favoured; the co-reactant by itself, from the clean face, goes on depositing its own metal", "500 to 650 °C": "the cycles deposit an excess of the co-reactant's metal; the co-reactant by itself, from the clean face, goes on depositing its own metal"}}, "one_simulated_cycle": {"about": "Cycle 100 of rev-vdW-DF2's simulation at 400 °C, on each nm². Only the largest amounts are given.", "doses": [{"dose": "Rh(acac)3", "gases_given_off_less_taken_up": {"CH3(g)": 0.0061}, "left_after_its_purge": {"Al*": 16, "Al(CH3)*": 7.9, "CCCHCC*": 4.0}, "change_in_solids": {}}, {"dose": "AlH(CH3)2", "gases_given_off_less_taken_up": {"CH3(g)": 60, "AlH(CH3)2(g)": -30, "H2(g)": 15, "C2H2(g)": 0.011}, "left_after_its_purge": {"Al*": 16, "Al(CH3)*": 7.9, "CCCHCC*": 4.0}, "change_in_solids": {"Al(s)": 30}}]}, "simulated_window_up_to_400_°C": {"rev-vdW-DF2": "none", "r²SCAN+rVV10": "none", "optB88-vdW": "none", "RPBE": "none", "agreement": "No functional has one.", "rev-vdW-DF2, if every adsorbate crowds every other": "none"}}